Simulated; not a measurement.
{"formula": "C7H6ClN5Zn", "space_group": "P2_1/c", "property": "relaxed structure and formation energy", "method": {"name": "r²SCAN+rVV10", "program": "dft", "known_error": "On molecular and organic crystals with hydrogen in our tests, none with a Hubbard U, it put 14 formation energies 0.1 eV per atom below their measured enthalpies, and made volumes 5% too small, on average. Its competing phases and elements may have used any of our builds. Put on one zero, their energies agreed within 0.13 meV per atom in nine of ten, but about one magnetic run in fifty ended in another state."}, "notes": ["The hull is built from a list of measured and predicted phases of these elements, in the same method. Most of those were relaxed by a learned potential and then loosely by DFT, which in a few left the potential's cell as it was.", "The formation energy leaves out zero-point energy, which matters with so much hydrogen.", "An organic compound can lie far above the hull and still keep, since its bonds change only over high barriers.", "The groups are judged by their atoms' distances, and leave out bonds to metals.", "A label such as C1 counts that element's sites, in the structure's order.", "The formation energy is relative to hcp Zn, graphite, N₂ molecules, H₂ molecules and Cl₂ molecules.", "Our list of phases has no other structure of this formula, so none was compared.", "The gap in r²SCAN+rVV10 is typically 20 to 30% too narrow, by our tests."], "structure": {"cell": {"a": 8.655, "b": 9.206, "c": 14.095, "beta": 124.01}, "sites": [["Zn", "4e", 0.0666, 0.2287, 0.408], ["C", "4e", 0.0272, 0.0442, 0.7337], ["C", "4e", 0.2043, 0.0752, 0.7447], ["C", "4e", 0.3145, 0.0832, 0.0918], ["C", "4e", 0.3608, 0.6307, 0.3916], ["C", "4e", 0.366, 0.5218, 0.325], ["C", "4e", 0.4673, -0.0005, 0.1663], ["C", "4e", 0.4798, 0.2111, 0.0355], ["N", "4e", 0.0406, 0.6154, 0.7148], ["N", "4e", 0.0926, 0.0599, 0.3313], ["N", "4e", 0.2057, 0.5536, 0.7503], ["N", "4e", 0.2367, 0.0513, 0.3193], ["N", "4e", 0.319, 0.1875, 0.0266], ["H", "4e", 0.1782, 0.0663, 0.6594], ["H", "4e", 0.1828, 0.0673, 0.0828], ["H", "4e", 0.2442, 0.1883, 0.7712], ["H", "4e", 0.2362, 0.6537, 0.3898], ["H", "4e", 0.4534, 0.5832, 0.7156], ["H", "4e", 0.4784, 0.204, 0.4817], ["Cl", "4e", 0.1147, 0.7085, 0.0288]], "relaxed_in": "r²SCAN+rVV10", "before_relaxation": {"source": "a measured one from the Crystallography Open Database", "space_group": "P2_1/c", "cell": {"a": 8.877, "b": 9.185, "c": 14.41, "beta": 123.62}, "sites": [["Zn", "4e", 0.075, 0.2338, 0.4105], ["C", "4e", 0.0327, 0.0347, 0.7386], ["C", "4e", 0.2055, 0.066, 0.7462], ["C", "4e", 0.3235, 0.0837, 0.0911], ["C", "4e", 0.363, 0.6368, 0.3913], ["C", "4e", 0.3642, 0.5285, 0.3251], ["C", "4e", 0.4741, 0.0033, 0.1661], ["C", "4e", 0.4794, 0.2146, 0.0371], ["N", "4e", 0.0267, 0.6047, 0.7069], ["N", "4e", 0.0846, 0.0668, 0.3258], ["N", "4e", 0.1877, 0.5428, 0.7396], ["N", "4e", 0.223, 0.0593, 0.3108], ["N", "4e", 0.3245, 0.187, 0.028], ["H", "4e", 0.1823, 0.0557, 0.6723], ["H", "4e", 0.2154, 0.064, 0.0848], ["H", "4e", 0.2385, 0.1666, 0.7686], ["H", "4e", 0.2576, 0.6575, 0.388], ["H", "4e", 0.4675, 0.567, 0.7102], ["H", "4e", 0.4823, 0.2114, 0.494], ["Cl", "4e", 0.0981, 0.7117, 0.0241]]}}, "values": {"formation_energy_eV_per_atom": -0.087, "energy_above_hull_meV_per_atom": 231, "cohesive_energy_eV_per_atom": 4.84, "band_gap_eV": 4.24, "gap_is_direct": false, "least_direct_gap_eV": 4.26, "density_g_per_cm3": 1.86, "volume_Å3_per_atom": 11.64, "magnetic_order": "none", "covalent_groups_of_non_metals_per_formula_unit": {"C7H6N5": 1}, "dimensions_of_bonding": 2, "is_polar": false, "nearest_neighbours_Å": {"C–H": 1.08, "N–N": 1.29, "C–N": 1.33, "C–C": 1.38, "Zn–N": 1.98, "Zn–Cl": 2.2}, "neighbours": {"Zn": "3 N (1 at 1.98, 1 at 2.02 and 1 at 2.03 Å) and 1 Cl at 2.20 Å [ZnN₃Cl tetrahedron, angles 102 to 119°]", "C1": "2 N at 1.33 Å (109° apart) and 1 C at 1.48 Å", "C2": "2 H at 1.09 and 1.10 Å (106° apart) and 2 C at 1.48 and 1.50 Å (C–C–C 116°)", "C3 and C7": "1 H at 1.08 Å, 1 N at 1.34 to 1.35 Å and 1 C at 1.38 to 1.39 Å (N–C–C 122 to 123°)", "C4 and C6": "1 H at 1.08 Å and 2 C at 1.38 to 1.39 Å (C–C–C 119°)", "C5": "3 C (2 at 1.39 and 1 at 1.50 Å)", "N1 and N2": "1 C at 1.33 Å, 1 N at 1.35 Å (C–N–N 107°) and 1 Zn at 1.98 to 2.03 Å", "N3 and N4": "2 N at 1.29 to 1.35 Å (109° apart)", "N5": "2 C at 1.34 and 1.35 Å (118° apart) and 1 Zn at 2.02 Å", "H1, H2, H3, H4, H5 and H6": "1 C at 1.08 to 1.10 Å", "Cl": "1 Zn at 2.20 Å"}, "lowest_mixture_of_other_formulas": [{"formula": "C", "share_of_atoms": 0.35}, {"formula": "Zn2(NH3)2(NH2)3Cl", "space_group": "P2_12_12", "share_of_atoms": 0.333, "formation_energy_eV_per_atom": -0.512, "structure_is_from": "OQMD"}, {"formula": "Zn(NH3)2Cl2", "space_group": "Ima2", "share_of_atoms": 0.183, "formation_energy_eV_per_atom": -0.771, "structure_is_by_analogy": true}, {"formula": "N2", "space_group": "P4_2/mnm", "share_of_atoms": 0.133, "formation_energy_eV_per_atom": -0.047, "structure_is_from": "the Materials Project"}], "energy_above_that_mixture_meV_per_atom": 231}, "measured": ["Measured at an unlisted temperature: a = 8.877 Å, b = 9.185 Å, c = 14.410 Å and β = 123.62° (Dong et al., CrystEngComm, 2015; COD 7219074). The relaxed volume is 4.8% smaller. In the measured cell, the relaxed fractional coordinates put every atom but H within 0.18 Å of its measured place, and every H within 0.28 Å. A measured place of H is often rough, above all where it was found with X-rays, which hardly see H and put it too near the atom that it is bonded to."], "notes_on_the_results": {"notes": ["DFT reaches this structure both by itself and after a learned potential has taken the relaxation's first steps. No distortion of lower symmetry was looked for, except any that an order of spins or orbitals brings, so the crystal may be unstable against one.", "The strongest bonds, judged by their lengths, form layers, and the shortest contact between those is N–H at 2.47 Å. Between atoms other than H it is C–N at 3.13 Å.", "No moments survive from a start with parallel spins.", "The band gap is indirect, from a point near k = (0.2, 0.06, −0.15) to the zone-boundary point k = (0.5, 0, 0). The least direct gap lies at the zone-boundary point k = (0.5, 0, 0). Here k is in the reciprocal axes of the conventional cell."]}, "run_times": {"relaxation_and_ground_state": ["The learned potential PET-MAD, first guess at the structure, which DFT may not use (80 atoms): 42 s on 4 vCPUs (AMD EPYC).", "r²SCAN+rVV10 single point, 2 runs (80 atoms, 12 k-points, spin-polarised): 21 to 22 s each on 16 vCPUs.", "r²SCAN+rVV10 relaxation, 4 runs (80 atoms): from 24 s (54 k-points, 2 steps) to 46 s (12 k-points, 13 steps) on 16 vCPUs (AMD EPYC), summing to 2.1 min.", "r²SCAN+rVV10 single point with band energies, 2 runs (80 atoms, 12 k-points): 28 s (bands at 36 k-points) and 36 s (bands at 50 k-points) on 16 vCPUs (AMD EPYC).", "Together these used 65 vCPU-minutes."]}}